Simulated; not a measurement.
{"formula": "Cs3Pm3PuS8", "space_group": "R-3m", "property": "effective masses", "method": {"name": "r²SCAN+rVV10 without spin–orbit coupling or phonons, as the bare bands' conductivity masses, averaged over each edge's carriers at 300 K", "program": "Our DFT code and BoltzTraP2 26.3.1 (and our DFT code for the ground state's spin–orbit coupling)", "known_error": "We have no test on magnets or on bands as narrow as its electrons', whose masses depend strongly on the functional, and whose real carriers often hop as small polarons."}, "notes": ["A carrier's mass is the harmonic mean over directions.", "The distance to the next band is the least at one k-point, among the states within 0.1 eV of the edge.", "The masses are averaged over magnetic domains.", "Real 4f levels, which are left out, can lie within the gap, and then take the place of a band edge.", "The moments are held in their order, which a real crystal may have lost at 300 K. Another order, even of nearly the same energy, can halve or double a heavy mass.", "Values are capped at 50 mₑ. A heavier mass is only rough, and the interpolation's noise can make it far too light.", "In reality an actinide's 5f bands are much changed by spin–orbit coupling and by correlation, which are left out, so the figures for any edge that is made of them are only a rough guide.", "The remaining notes are on the crystal's structure and ground state.", "Pm is calculated as trivalent, with its 4f electrons held in the core, so their moment and levels are left out. Its PAW file is pslibrary's, regenerated with an added f projector that was set by agreement with VASP.", "A partly filled 5f shell has several states in r²SCAN, and a calculation can end in one that is up to 0.1 eV per atom above the lowest, with another gap and another ranking of the magnetic orders.", "r²SCAN puts the filled 5f levels of plutonium too high and the empty ones too low, so the real gap may be much wider than r²SCAN's.", "With spin–orbit coupling a gap in r²SCAN+rVV10 is usually too narrow, so it needn't be nearer the real one than the gap without.", "r²SCAN+rVV10 can choose the wrong magnetic order, or give one to a crystal that really has none."], "caution": "Some of these results are doubtful; see the notes after them.", "structure": {"cell": {"a": 8.24, "c": 24.44}, "sites": [["Cs", "9d", 0.5, 0, 0.5], ["Pm", "9e", 0.5, 0, 0], ["Pu", "3a", 0, 0, 0], ["S", "6c", 0, 0, 0.2713], ["S", "18h", 0.1603, 0.8397, 0.0599]], "relaxed_in": "r²SCAN+rVV10", "starting_structure": "a calculated one from the Alexandria database"}, "values": {"electron_mass_mₑ": "over 50", "electron_masses_by_direction_mₑ": {"in the ab plane": "over 50", "along c": "over 50"}, "electron_density_of_states_mass_mₑ": 15, "effective_density_of_conduction_states_at_300_K_per_cm3": 1.4e+21, "distance_to_the_next_conduction_band_of_its_spin_eV": 0.09, "hole_mass_mₑ": 1.7, "hole_masses_by_direction_mₑ": {"in the ab plane": 1.1, "along c": 18}, "hole_density_of_states_mass_mₑ": 3.1, "effective_density_of_valence_states_at_300_K_per_cm3": 1.4e+20, "distance_to_the_next_valence_band_of_its_spin_eV": 0.0}, "ground_state": {"method": "r²SCAN+rVV10", "program": "Our DFT code, and our DFT code for spin–orbit coupling", "energy_above_hull_meV_per_atom": 16, "magnetic_order_without_4f_moments": "antiferromagnetic"}, "notes_on_the_results": {"notes": ["Electrons: 110 mₑ in the ab plane and 14000 along c, with a harmonic mean of 170. Their density-of-states mass, with all bands and valleys, is 14.6 mₑ. At the edge's own wavevector, the next band of its spin lies 0.09 eV higher. Among the states within 0.1 eV of the edge, that vertical distance is no smaller.", "The gap of these bands, 0.96 eV, is well under HSE06's, 2.12, so their edges may be other states than the real ones, or have other shapes.", "The magnetic cell is twice as large as the crystal's primitive cell. That folds the bands, so the next band can be the same one, brought from another wavevector.", "The remaining notes are on the crystal's structure and ground state.", "The ground state's moments on plutonium are the spins alone, without the orbital moments that spin–orbit coupling brings. The real moments on plutonium, and their order, may be quite different, or they may vanish.", "The earlier builds can't add it with PAW files that hold 4f electrons in the core. The runs started from the ground state's moments, but not from its filling of the f orbitals, and may have ended in another. The two runs' gaps are 0.91 eV with the coupling and 1.05 eV without it, and the gap that is given adds that change to the ground state's own. The run with the coupling was started afresh, and also from the state without it. They ended up to 2.6 meV per atom apart, and the lowest is given, though there may be lower states. The spins' common axis was held where it started, and another may be lower in energy."]}, "run_times": {"this_property": ["Our DFT code, r²SCAN+rVV10 single point with band energies, 7 runs (30 atoms, 48 k-points, spin-polarised): from 57 s (bands at 1 k-point) to 11 min (bands at 320 k-points) on 16 vCPUs, summing to 34 min.", "BoltzTraP2, band interpolation and Boltzmann transport (30 atoms, 20 bands, 462 irreducible k-points): 14 s on 4 vCPUs (AMD EPYC).", "Together these used 9.0 vCPU-hours."]}}